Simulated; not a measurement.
{"formula": "RbAg2FeF8", "space_group": "P-1", "property": "altermagnetism and spin splitting", "method": {"name": "r²SCAN+U (U = 2.5 eV on Fe)", "program": "dft", "known_error": "Its classing of a given order agreed with a second analysis for all 137 antiferromagnets in our tests, so it is as sure as the calculated order and structure."}, "notes": ["The remaining notes are on the crystal's structure and ground state.", "r²SCAN+U can choose the wrong magnetic order, or give one to a crystal that really has none."], "caution": "The crystal's structure or ground state is in some doubt; see the notes after the results.", "structure": {"cell": {"a": 4.897, "b": 5.053, "c": 7.696, "alpha": 94.37, "beta": 88.53, "gamma": 86.69}, "sites": [["Rb", "1a", 0, 0, 0], ["Ag", "2i", 0.4619, 0.4791, 0.7201], ["Fe", "1b", 0, 0, 0.5], ["F", "2i", 0.1752, 0.7823, 0.3054], ["F", "2i", 0.147, 0.7699, 0.6673], ["F", "2i", 0.3087, 0.2262, 0.5201], ["F", "2i", 0.5657, 0.7207, -0.0773]], "relaxed_in": "r²SCAN+U (U = 2.5 eV on Fe)", "starting_structure": "a calculated one from the Alexandria database"}, "values": {"is_altermagnet": false, "largest_spin_moment_within_a_sphere_μB": 4.03}, "ground_state": {"method": "r²SCAN+U", "program": "dft", "energy_above_hull_meV_per_atom": 69, "magnetic_order": "antiferromagnetic"}, "notes_on_the_results": {"notes": ["In the calculated order, spins are parallel out to 3.42 Å, and opposed in all of the Ag–Fe pairs at 3.75 Å and in all at 3.89 Å. The real crystal's pattern can be another.", "It isn't an altermagnet, since a translation takes one spin's atoms to the other's, which makes the two spins' bands the same at every k-point. None of the orders that were searched is one.", "The remaining notes are on the crystal's structure and ground state.", "The crystal's relaxation moved far from the starting structure.", "The crystal has moments on Ag, which has no U, and in our tests on such compounds the gap in r²SCAN+U was typically a third of HSE06's."]}}